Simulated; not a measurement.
{"material": "amorphous Zn₈₀Al₂₀ oxide", "family": "amorphous oxide semiconductors", "design": {"base": "Zn", "second": "Al", "second_percent": 20, "third": null, "third_percent": 0, "fourth": null, "fourth_percent": 0}, "nominal_atomic_percent": {"Al": 9.52, "O": 52.38, "Zn": 38.1}, "method": "The learned potential PET-MAD-S 1.6 cooled 6 melts of about 104 atoms (starting temperature 2800 to 3100 K) at 63 to 69 K/ps, with its pressure corrected to DFT's, to 45% of their starting temperature, and then to 300 K in a few ps. r²SCAN+rVV10 then relaxed each glass's atoms and volume at 0 K. Springs kept the hot anions from pairing. So fast a quench leaves more disorder than a real glass has, and the composition may really crystallise or unmix. VASP then calculated the cells in r²SCAN+rVV10 at one k-point, without spin. A cell counts as relaxed if no force is over 0.15 eV/Å. A learned potential proposes how the ions follow a strain or a field, and directions in which it slides are pinned. That can leave one cell's modulus a fifth too high. The moduli are Voigt's averages, an upper bound. Neighbours are counted within 1.32 times the cation's usual distance to its three nearest anions, and their means are over the cations. The mean bond length averages each kind of bond's median. The formation energy is from the elements' crystals and molecules, whose runs had their own cutoff and k-meshes, with no correction. The electrons' responses are plain r²SCAN's. ε∞ is from our DFT code, by perturbation theory on a 3×3×3 mesh, with the cells as VASP had relaxed them. The ions' part of κ is VASP's, with Born charges from a finite field at one k-point. The spectrum is VASP's, of independent electrons on a 3×3×3 mesh, with the empty bands raised by HSE06's shift. Tauc's line is fitted where α is 30,000 to 200,000 per cm, and no gap is given where it ends well below the cells' lowest transitions. The index is at 633 nm, from our DFT code's ε∞, with that spectrum's dispersion.", "check_against_measurements": {"summary": "Against measurements on dense films and bulk glasses of oxides and oxynitrides, this method's mean error, and its root-mean-square error in a change, were: density 1% low and 5% (45 cases); Young's modulus 18% low and 21% (29 cases); index 1% high and 3% (34 cases); dielectric constant κ 3% low and 37% (76 cases); Tauc gap 13% low and 23% (31 cases, and 1 with no value). Over amorphous materials of all sorts, they were 1% high and 2% for 50 bond lengths, and 1% high and 13% for 53 coordination numbers. No formation energy or thermal conductivity was compared. Those cases had ε∞ from VASP's finite field at one k-point, so the index and κ with our DFT code's ε∞ haven't been compared with measurements.", "properties": {"density": {"bar": "met", "least_change_taken_as_resolved": "12%"}, "Young's modulus": {"bar": "missed, with an error in a change of 21% (23% among films), against a bar of 11% and 64% for predicting no change", "least_change_taken_as_resolved": "26%"}, "refractive index": {"bar": "missed, with an error in a change of 4.1% among films, against a bar of 3.5% and 19% for predicting no change", "least_change_taken_as_resolved": "7%"}, "dielectric constant κ": {"bar": "missed, with an error in a change of 37% (45% among films), against a bar of 15% and 90% for predicting no change", "least_change_taken_as_resolved": "57%"}, "mean bond length": {"bar": "missed, with an error in a change of 2.7% among films, against a bar of 2% and 22% for predicting no change", "least_change_taken_as_resolved": "4%"}, "mean coordination number": {"bar": "missed, with an error in a change of 13% (15% among films), against a bar of 10% and 69% for predicting no change", "least_change_taken_as_resolved": "17%"}}}, "density_g_per_cm3": {"mean": 4.965, "standard_error": 0.056, "cells": 6}, "youngs_modulus_gpa": {"mean": 94.543, "standard_error": 2.573, "cells": 6}, "refractive_index": {"mean": 1.969, "standard_error": 0.016, "cells": 4}, "static_dielectric_constant": {"mean": 11.001, "standard_error": 0.439, "cells": 4}, "mean_coordination": {"mean": 4.145, "standard_error": 0.034, "cells": 6}, "mean_bond_length_angstrom": {"mean": 1.939, "standard_error": 0.003, "cells": 6}, "formation_energy_ev_per_atom": {"mean": -1.934, "standard_error": 0.003, "cells": 6}, "reuss_lower_bound_on_youngs_modulus_gpa": 83.311, "neighbours": {"Al": {"O": {"number": 4.167, "median_distance_angstrom": 1.771}}, "O": {"Al": {"number": 0.765, "median_distance_angstrom": 1.771}, "Zn": {"number": 3.0, "median_distance_angstrom": 1.982}}, "Zn": {"O": {"number": 4.139, "median_distance_angstrom": 1.982}}}, "notes_on_the_results": {"remarks": ["HSE06's highest filled and lowest empty levels at Γ, which may be a defect's, lie 3.04, 2.89, 2.77, 2.91 eV apart in the cells. It puts the six levels on each side of the gap 1.29 eV further apart, on average, than r²SCAN does.", "No Tauc gap is given, since the fitted line ends below the cells' lowest transitions.", "The cells' own indices are 1.956, 1.931, 1.999, 1.990, and those cells' mean density is 4.947 g/cm³."]}, "run_times": ["r²SCAN response to a field in our DFT code, 4 runs (103 to 105 atoms): 25 to 29 s each on one H100."]}